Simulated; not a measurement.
{"material": "W(110) on Ta-ended Ta₂N(10−11) (ε-Fe₂N structure)", "family": "metal films on conducting carbides and nitrides", "design": {"metal": "W(110)", "substrate": "Ta2N(10-11):Ta"}, "interface": "W(110) on Ta-ended Ta₂N(10−11) (ε-Fe₂N structure)", "metal_structure": "bcc", "model": "A clean film on a clean face, at 0 K. It is strained to a common cell with at least six of its atoms to a layer, and never to a smaller one or a multiple of that, even where the two lattices match, so it usually meets the face at many different sites. The work of adhesion is the work to part them, or twice the metal's surface energy if that is less. The contact angle follows from it by the Young–Dupré equation.", "method": "r²SCAN+rVV10 with PAW at 450 eV, in the DFT code. The learned potential PET-MAD searched for the face's reconstruction and the film's placing, and DFT relaxed the lowest that it found, with the ceramic's lower half held and the film's outer layers rigid. There is no dipole correction. Each material's crystal and surface energy, and an insulator's band edges, were calculated once beforehand, and aren't among this design's timed runs.", "check_against_measurements": {"summary": "The work of adhesion was compared with published wetting, mostly read at second hand (Samsonov 1980, Xiao 1996, Nicholas 1998, Frage 2002, and others). Nearly all is of liquid drops, whose works were divided by 0.78, the median ratio of the liquids' measured tensions to the calculated surface energies. Only six pairs on these crystals were scored, too few for a verdict. Changes between Ag, Cu, Co and Ni on TiN were 0.89 J/m² off, against 1.68 for predicting none. The one change of substrate was 2.7 J/m² off, against a single doubtful angle for Co on ZrN, so the least change is supported only for a change of metal. On TiN and TiC, Ag, Cu, Co and Sn came out 0.5 to 1.2 J/m² too high. Pairs that reacted in the laboratory or were disputed were left out, though some are allowed here, such as Co on TiC. The angle was not scored, and the height is unchecked. Those six are all on the rock salt structure. Two that were found later, Cu on Mo₂C and Ag on Ti₂SnC, were missed by 0.1 and 0.2 J/m². The second was calculated to wet fully, so its value is just twice silver's surface energy. The other structures are unchecked, as are films of Sb, Bi and compounds.", "properties": {"work of adhesion": {"bar": "missed, with an error in a change of 1.30 J/m² where at most 0.45 was allowed, on 4 independent changes where 8 were needed", "least_change_taken_as_resolved": "1.5 J/m²"}}}, "warnings": ["This face's ending names its highest atoms, or an ionic crystal's highest cation, which needn't make up its whole outer plane."], "work_of_adhesion_J_per_m2": 5.07, "work_to_part_J_per_m2": 5.07, "work_to_part_before_sides_relax_J_per_m2": 5.76, "work_to_part_by_PET_MAD_J_per_m2": 4.54, "given_back_as_sides_relax_J_per_m2": {"film": 0.34, "ceramic": 0.35}, "contact_angle_degrees": 73, "metal_surface_energy_J_per_m2": 3.91, "ceramic_surface_energy_mean_of_both_faces_J_per_m2": 3.28, "first_layer_above_highest_ceramic_atom_angstrom": 1.92, "first_layer_to_nearest_ceramic_atom": {"W–Ta": {"least_angstrom": 2.43, "mean_angstrom": 2.78, "film_atoms": 10, "film_atoms_near_the_least": 6, "near_means_within_angstrom": 0.35}, "W–N": {"least_angstrom": 3.06, "mean_angstrom": 3.82, "film_atoms": 10, "film_atoms_near_the_least": 1, "near_means_within_angstrom": 0.35}}, "in_the_top_angstrom_of_a_cell_of_the_bare_face": "3 Ta", "area_angstrom2": 70.9, "film_principal_strains": [0.0544, -0.0483], "angle_as_laid_between_film_shortest_in_plane_bond_and_face_shortest_repeat_degrees": 0.0, "k_mesh": [5, 2, 1], "crystals": ["Ta₂N is indexed in P-31m, with a = 5.279 Å, c = 4.921 Å, as DFT relaxed it. It started from the Materials Project's entry mp-1079438, which PET-MAD relaxed first."], "structure_relaxed_by_PET_MAD": {"cell_angstrom": [[1.931, -4.913, 0.0], [12.503, 4.913, 0.0], [0.0, 0.0, 28.715]], "elements": ["Ta", "Ta", "Ta", "Ta", "Ta", "Ta", "N", "N", "Ta", "Ta", "N", "N", "Ta", "Ta", "N", "N", "Ta", "Ta", "Ta", "Ta", "Ta", "Ta", "Ta", "Ta", "N", "N", "Ta", "Ta", "N", "N", "Ta", "Ta", "N", "N", "Ta", "Ta", "Ta", "Ta", "Ta", "Ta", "Ta", "Ta", "N", "N", "Ta", "Ta", "N", "N", "Ta", "Ta", "N", "N", "Ta", "Ta", "W", "W", "W", "W", "W", "W", "W", "W", "W", "W", "W", "W", "W", "W", "W", "W", "W", "W", "W", "W", "W", "W", "W", "W", "W", "W", "W", "W", "W", "W", "W", "W", "W", "W", "W", "W", "W", "W", "W", "W"], "positions_angstrom": [[11.986, 3.512, 14.456], [7.548, -1.876, 14.572], [9.365, 2.594, 14.188], [4.563, -1.947, 14.215], [7.27, 0.797, 13.68], [2.098, -3.619, 13.9], [9.382, 0.787, 13.218], [2.207, 1.011, 13.424], [11.566, 0.641, 13.439], [4.279, 0.796, 13.172], [12.975, 2.299, 12.917], [5.826, 2.181, 12.693], [9.172, -1.119, 12.444], [1.909, -0.944, 12.637], [11.279, -1.216, 12.255], [4.067, -1.148, 12.271], [11.455, 3.473, 11.894], [6.241, -1.365, 11.933], [9.189, 1.712, 11.358], [3.843, -3.117, 11.402], [13.499, 1.511, 10.968], [6.268, 1.478, 10.837], [11.123, -0.333, 10.27], [3.889, -0.33, 10.294], [11.331, 4.453, 9.996], [6.046, -0.46, 9.996], [8.183, -0.565, 9.728], [0.966, -0.565, 9.728], [9.654, 0.958, 9.438], [2.437, 0.958, 9.438], [11.115, 2.492, 9.107], [5.829, -2.422, 9.107], [13.24, 2.412, 8.883], [7.955, -2.501, 8.883], [8.162, 2.275, 8.646], [2.876, -2.638, 8.646], [13.099, 0.456, 8.083], [5.882, 0.456, 8.083], [9.98, 0.173, 7.452], [2.764, 0.173, 7.452], [13.033, 3.26, 6.89], [7.748, -1.654, 6.89], [9.882, -1.759, 6.614], [2.665, -1.759, 6.614], [10.087, 3.144, 6.505], [4.801, -1.769, 6.505], [13.572, -0.297, 6.042], [6.356, -0.297, 6.042], [7.845, 1.229, 5.957], [2.559, -3.684, 5.957], [9.898, 1.328, 5.5], [4.612, -3.585, 5.5], [11.942, 1.009, 5.64], [4.726, 1.009, 5.64], [14.655, -1.113, 16.774], [12.559, -3.122, 16.528], [13.551, 1.278, 16.446], [11.562, -0.653, 16.482], [9.411, -2.574, 16.473], [7.311, -4.648, 16.234], [10.398, -5.008, 16.489], [6.164, -2.247, 16.628], [16.658, 0.771, 16.506], [17.558, -1.712, 16.475], [16.151, -1.439, 18.806], [14.006, -3.398, 18.771], [15.182, 1.044, 18.758], [13.028, -0.929, 18.798], [10.928, -2.879, 18.727], [8.805, -4.859, 18.658], [9.966, -0.428, 18.742], [7.847, -2.409, 18.728], [5.733, -4.404, 18.704], [4.747, -1.921, 18.752], [14.581, -1.18, 20.979], [12.467, -3.146, 20.979], [13.616, 1.276, 20.979], [11.501, -0.689, 20.979], [9.387, -2.654, 20.979], [7.272, -4.62, 20.979], [10.352, -5.111, 20.979], [6.307, -2.163, 20.979], [16.695, 0.785, 20.979], [17.661, -1.672, 20.979], [16.121, -1.426, 23.215], [14.006, -3.391, 23.215], [15.156, 1.031, 23.215], [13.041, -0.935, 23.215], [10.927, -2.9, 23.215], [8.812, -4.865, 23.215], [9.961, -0.443, 23.215], [7.847, -2.409, 23.215], [5.733, -4.374, 23.215], [4.767, -1.917, 23.215]]}, "structure_relaxed_by_DFT": {"cell_angstrom": [[1.931, -4.913, 0.0], [12.503, 4.913, 0.0], [0.0, 0.0, 28.715]], "elements": ["Ta", "Ta", "Ta", "Ta", "Ta", "Ta", "N", "N", "Ta", "Ta", "N", "N", "Ta", "Ta", "N", "N", "Ta", "Ta", "Ta", "Ta", "Ta", "Ta", "Ta", "Ta", "N", "N", "Ta", "Ta", "N", "N", "Ta", "Ta", "N", "N", "Ta", "Ta", "Ta", "Ta", "Ta", "Ta", "Ta", "Ta", "N", "N", "Ta", "Ta", "N", "N", "Ta", "Ta", "N", "N", "Ta", "Ta", "W", "W", "W", "W", "W", "W", "W", "W", "W", "W", "W", "W", "W", "W", "W", "W", "W", "W", "W", "W", "W", "W", "W", "W", "W", "W", "W", "W", "W", "W", "W", "W", "W", "W", "W", "W", "W", "W", "W", "W"], "positions_angstrom": [[12.016, 3.497, 14.426], [7.498, -1.87, 14.536], [9.388, 2.596, 14.148], [4.57, -1.961, 14.202], [7.297, 0.816, 13.677], [2.097, -3.656, 13.836], [9.396, 0.756, 13.212], [2.214, 0.98, 13.416], [11.589, 0.636, 13.409], [4.292, 0.771, 13.139], [12.971, 2.295, 12.887], [5.802, 2.177, 12.684], [9.175, -1.132, 12.394], [1.915, -0.966, 12.576], [11.281, -1.196, 12.244], [4.069, -1.166, 12.249], [11.462, 3.488, 11.885], [6.236, -1.353, 11.904], [9.196, 1.717, 11.356], [3.886, -3.118, 11.396], [13.487, 1.518, 10.941], [6.271, 1.48, 10.832], [11.12, -0.35, 10.238], [3.89, -0.336, 10.264], [11.331, 4.453, 9.996], [6.046, -0.46, 9.996], [8.183, -0.565, 9.728], [0.966, -0.565, 9.728], [9.654, 0.958, 9.438], [2.437, 0.958, 9.438], [11.115, 2.492, 9.107], [5.829, -2.422, 9.107], [13.24, 2.412, 8.883], [7.955, -2.501, 8.883], [8.162, 2.275, 8.646], [2.876, -2.638, 8.646], [13.099, 0.456, 8.083], [5.882, 0.456, 8.083], [9.98, 0.173, 7.452], [2.764, 0.173, 7.452], [13.033, 3.26, 6.89], [7.748, -1.654, 6.89], [9.882, -1.759, 6.614], [2.665, -1.759, 6.614], [10.087, 3.144, 6.505], [4.801, -1.769, 6.505], [13.572, -0.297, 6.042], [6.356, -0.297, 6.042], [7.845, 1.229, 5.957], [2.559, -3.684, 5.957], [9.898, 1.328, 5.5], [4.612, -3.585, 5.5], [11.942, 1.009, 5.64], [4.726, 1.009, 5.64], [14.642, -1.142, 16.733], [12.548, -3.136, 16.486], [13.551, 1.262, 16.375], [11.559, -0.674, 16.417], [9.403, -2.576, 16.411], [7.275, -4.609, 16.215], [10.399, -5.008, 16.437], [6.135, -2.201, 16.596], [16.648, 0.767, 16.471], [17.548, -1.705, 16.452], [16.143, -1.446, 18.747], [13.997, -3.398, 18.701], [15.166, 1.038, 18.697], [13.016, -0.93, 18.741], [10.922, -2.878, 18.672], [8.795, -4.854, 18.626], [9.956, -0.43, 18.692], [7.844, -2.4, 18.666], [5.714, -4.384, 18.656], [4.729, -1.904, 18.703], [14.568, -1.179, 20.921], [12.454, -3.144, 20.921], [13.602, 1.278, 20.921], [11.488, -0.687, 20.921], [9.374, -2.653, 20.921], [7.259, -4.618, 20.921], [10.339, -5.109, 20.921], [6.294, -2.161, 20.921], [16.682, 0.786, 20.921], [17.648, -1.67, 20.921], [16.108, -1.424, 23.156], [13.993, -3.39, 23.156], [15.142, 1.032, 23.156], [13.028, -0.933, 23.156], [10.914, -2.898, 23.156], [8.799, -4.864, 23.156], [9.948, -0.442, 23.156], [7.834, -2.407, 23.156], [5.72, -4.372, 23.156], [4.754, -1.916, 23.156]]}, "run_times": ["search of a film's placings with PET-MAD (94 atoms): 75 s on 16 vCPUs (AMD EPYC).", "r²SCAN+rVV10 relaxation of a slab, 5 runs (40 to 94 atoms): 45 to 269 s each on 16 vCPUs (AMD EPYC, Intel Xeon)."]}